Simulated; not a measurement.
{"formula": "Tl2CuBrCl3", "space_group": "Cmmm", "property": "orbital make-up of the electronic states", "method": {"name": "r²SCAN+U+rVV10 (U = 3 eV on Cu), with Löwdin's projections of the states", "program": "our DFT code", "known_error": "In our tests on eleven compounds of Cr to Ni, VASP's U, which acts on other orbitals than our DFT code's, gave the d states 1 to 9 points more of the valence edge, in one made the lowest empty state another band's, and moved the d states' centre up by up to 0.4 eV and the anion's p down by up to 0.6 in the five where those were compared, while another choice of orbitals often changes a share by 10 to 60% of itself."}, "notes": ["Our DFT code projects the states on free atoms' orbitals, made orthogonal by Löwdin's method, and our own script averages over energy, so counts and shares are approximate.", "A shell's centre is the mean energy of the middle 80% of its filled states, over all its element's atoms, and its marks are the means around their 10% and 90% points. Its count includes its share of the bonds, so a formally empty shell has one too.", "The U lowers the filled states of the shell that it acts on and raises the empty ones, so these figures depend on its size.", "The shares of the highest filled and the lowest empty state are means over any states that are degenerate with them. Those within 0.3 eV can differ, since a flatter band nearby can outweigh that state.", "The rest of the states lies in shells that aren't named, such as most elements' outer s, or in no orbital, as between the atoms. Most metals' empty p shells aren't projected on, so their neighbours' counts and shares take in part of that weight.", "These states are calculated without spin–orbit coupling, which would split Br 4p and Tl 6p.", "The remaining notes are on the crystal's structure and ground state.", "In our tests on five chlorides and bromides, the gap in r²SCAN with a U was up to 1.5 eV too narrow.", "r²SCAN+U+rVV10 can choose the wrong magnetic order, or give one to a crystal that really has none.", "Where Cu is beyond divalent, the gap and the moments can be false: r²SCAN with a U gave both to LaCuO₃, whose films are paramagnetic metals (Wang et al., arXiv:2504.07369, 2025).", "With a U, an order of the d orbitals can distort a crystal far more than it really does."], "caution": "The crystal's structure or ground state is in some doubt; see the notes after the results.", "structure": {"cell": {"a": 5.456, "b": 13.827, "c": 4.741}, "sites": [["Tl", "4i", 0, 0.1557, 0], ["Cu", "2c", 0.5, 0, 0.5], ["Br", "2d", 0, 0, 0.5], ["Cl", "2b", 0.5, 0, 0], ["Cl", "4j", 0, 0.3356, 0.5]], "relaxed_in": "r²SCAN+U+rVV10 (U = 3 eV on Cu)", "starting_structure": "a calculated one from the Alexandria database"}, "values": {"filled_shells": {"Tl 6s": {"electrons_per_atom": 1.9, "centre_eV": -3.82, "lower_mark_eV": -5.4, "upper_mark_eV": -1.0}, "Tl 6p": {"electrons_per_atom": 0.8, "centre_eV": null, "lower_mark_eV": null, "upper_mark_eV": -1.4}, "Cu 3d": {"electrons_per_atom": 9.4, "centre_eV": -3.89, "lower_mark_eV": -5.3, "upper_mark_eV": -2.0}, "Br 4p": {"electrons_per_atom": 5.4, "centre_eV": -2.06, "lower_mark_eV": -4.6, "upper_mark_eV": -0.7}, "Cl 3p": {"electrons_per_atom": 5.5, "centre_eV": -2.36, "lower_mark_eV": -4.8, "upper_mark_eV": -1.0}}, "shares_within_0.3_eV_of_the_valence_band_top_percent": {"Br 4p": 43, "Cl 3p": 29, "Cu 3d": 26, "Tl 6s": 1, "the rest": 1}, "shares_within_0.3_eV_of_the_conduction_band_bottom_percent": {"Cu 3d": 50, "Cl 3p": 40, "Br 4p": 4, "Tl 6p": 2, "Tl 6s": 1, "the rest": 4}, "shares_of_the_highest_filled_state_percent": {"Br 4p": 46, "Cu 3d": 26, "Cl 3p": 26, "Tl 6s": 1, "the rest": 1}, "shares_of_the_lowest_empty_state_percent": {"Cu 3d": 52, "Cl 3p": 37, "Tl 6p": 4, "the rest": 7}}, "ground_state": {"method": "r²SCAN+U+rVV10", "program": "our DFT code", "energy_above_hull_meV_per_atom": 39, "magnetic_order": "antiferromagnetic"}, "notes_on_the_results": {"notes": ["Part of Tl 6p lies far down, among the s bands, which pull its lower mark down to −14.8 eV, and can pull its centre too, which comes out at −4.93 eV, so neither is given as a value.", "Energies are from the valence-band top, and states are counted down to −12 eV, or −17 for Tl 6s, Tl 6p, Br 4p and Cl 3p. A shell may have gaps between its marks, so its centre is a mean and needn't be a level. Weight in a distant band can pull a mark far out, and the centre too.", "The remaining notes are on the crystal's structure and ground state.", "The crystal's relaxation began in space group Immm with 7 atoms in the primitive cell, and didn't keep that symmetry.", "The pattern of the opposed spins is in doubt, since the order that was lowest in rougher runs seems to lack a change of structure by which the ground state gained.", "Against the structure on which the magnetic orders were first compared, the lowest one's relaxation strains the crystal by up to 20.0% and shifts atoms by up to 0.78 Å.", "The electrons with a U may settle in several states, and this is the lowest that a search found in this cell."]}, "run_times": {"this_property": ["Our DFT code, r²SCAN+U+rVV10 single point with density of states (14 atoms, 6×6×6 k-mesh, 11×11×11 k-mesh for the density of states, spin-polarised): 2.8 min on 16 vCPUs (Intel Xeon)."]}}